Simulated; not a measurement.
{"series": "A molecule parts over two of the surface's atoms (the etchant: HF; the surface: fluorinated monoclinic HfO₂(-111), with 18.3 F per nm²; the site: 1; the cation's halogens: F₅; the atoms to which its halves are drawn: Hf and O)", "what_changes": "the proton's relay", "about": "These values are gathered from the members' own records, and the series may have further members that aren't given here. A pair of members is compared in the methods that have both. The methods disagree on it if two put it in opposite orders, each by more than any stated margin, and it's otherwise too close to tell if one is within that margin. Signs are counted likewise. A percentage is null where the mean size is within the margin. Agreement between methods doesn't show that they're right.", "quantities": [{"quantity": "the adsorption energy, in eV", "methods_and_checks": ["Plane-wave PAW DFT on slabs in the DFT code, with no zero-point terms. A learned potential proposed the structures, r²SCAN+rVV10 converged them, and any other method is a single point on those. This sort of step hasn't been checked against measurements. Where 17 saddles from the same search were set against experiments, mostly for small molecules on silicon and metals, r²SCAN+rVV10's energy from the gas was off by 0.38 eV on average (70% of their mean size), and too low in 16. RPBE has no dispersion term, so can put a state that dispersion binds, as it does a large adsorbed molecule, far too high. The methods' agreement is therefore also counted without it."], "members": [{"member": "HF", "note": "Its own record lists a doubt.", "r²SCAN+rVV10": -1.64, "HSE06-D3(BJ)": -1.39, "rev-vdW-DF2": -1.22, "RPBE": -0.05, "ωB97M-V": -1.48}, {"member": "H₂O", "note": "Its own record lists a doubt. Its path starts with one bond already parted, for which no saddle was located. Its path starts after some of the surface's atoms have changed their bonds, whose barrier wasn't calculated.", "r²SCAN+rVV10": -1.86, "HSE06-D3(BJ)": -1.78, "rev-vdW-DF2": -1.59, "RPBE": -0.71, "ωB97M-V": -1.77}]}]}